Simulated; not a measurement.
{"formula": "HfS2", "space_group": "R-3m", "property": "one free layer's structure and bands, and the energy to peel it off the crystal", "method": {"name": "r²SCAN+rVV10, with HSE06 for the gap that is marked so", "program": "dft", "known_error": "In our tests its exfoliation energies lay within the wide scatter of measurements for three crystals and 35% under the one measurement for a fourth, the gaps of 11 monolayers were on average a fifth narrower than tunnelling spectra give on a substrate (which itself narrows them), and the ionisation energies of three dichalcogenides were within 0.15 eV of the usual values on a substrate, so that with the narrow gaps their affinities came out 0.4 to 0.6 eV too large, while wide-gap BN's ionisation energy was 1.5 eV too small. Those tests were all without HSE06."}, "notes": ["The layer's other figures leave out spin–orbit coupling.", "The shortest contact between the crystal's layers is S–S.", "The layer was relaxed with about 14 Å of vacuum between its images, keeping its symmetry, and wasn't tested for distortions or unstable vibrations. Its cell is converged to about 0.3% by its stress, with any steps made between relaxations in fixed cells.", "The space group and the ground state are the bulk crystal's, as are the sizes of the errors in the later notes, though their warnings about the method hold for the layer too.", "The remaining notes are on the crystal's structure and ground state.", "The gap in r²SCAN+rVV10 is typically 20 to 30% too narrow, by our tests."], "caution": "Some of these results are doubtful; see the notes after them.", "values": {"exfoliation_energy_meV_per_Å2": 17.1, "exfoliation_energy_meV_per_atom": 65, "exfoliation_energy_from_a_better_stacking_meV_per_Å2": 18.0, "layer_band_gap_eV": 1.62, "layer_gap_is_direct": false, "layer_least_direct_gap_eV": 2.4, "layer_valence_top_at": "Γ", "layer_conduction_bottom_at": "M", "layer_band_gap_hse06_eV": 2.13, "layer_band_gap_with_spin_orbit_eV": 1.56, "layer_ionisation_energy_eV": 6.71, "layer_electron_affinity_eV": 5.08, "layer_magnetic_order": "none", "layer_thickness_between_outermost_nuclei_Å": 2.87, "layer_strain_when_freed_percent": 0.0, "layer_spacing_in_the_crystal_Å": 5.94, "shortest_contact_between_layers_Å": 3.66}, "structure": {"free_layer": {"layer_group_in_its_standard_setting": "p-3m1", "cell": {"a": 3.632, "b": 3.632, "gamma": 120.0}, "columns": ["element", "x", "y", "height_Å"], "atoms": [["Hf", 0.0, 0.0, 0.0], ["S", 0.3333, 0.6667, -1.437], ["S", 0.6667, 0.3333, 1.437]], "relaxed_in": "r²SCAN+rVV10"}, "bulk_crystal": {"cell": {"a": 3.632, "c": 35.655}, "sites": [["Hf", "6c", 0, 0, 0.0824], ["S", "6c", 0, 0, 0.2106], ["S", "6c", 0, 0, 0.3755]], "relaxed_in": "r²SCAN+rVV10", "starting_structure": "a calculated one from the Alexandria database"}}, "ground_state": {"method": "r²SCAN+rVV10", "program": "dft", "energy_above_hull_meV_per_atom": 0, "magnetic_order": "none"}, "notes_on_the_results": {"notes": ["By an estimate from runs of rigid layers, the crystal would gain 0.9 meV/Å² by sliding its layers to another stacking.", "Where the edges lie is less sure than the gap, since other valleys may come close.", "In HSE06, by the DFT code, at the same positions and without spin–orbit coupling, the layer's gap is 2.13 eV, indirect by 0.89 eV. The crystal's gap in HSE06 is 1.81 eV.", "In the DFT code's r²SCAN+rVV10, the layer's gap is 1.56 eV with spin–orbit coupling and 1.62 eV without."]}, "run_times": {"this_property": ["r²SCAN+rVV10 single point, 12 runs: from 4 s (3 atoms, 49 k-points, cell with vacuum) to 21 s (6 atoms, 147 k-points) on 4 vCPUs, summing to 2.0 min.", "r²SCAN+rVV10 relaxation in a fixed cell, 2 runs (3 atoms, 49 k-points, cell with vacuum): 11 s (2 steps) and 11 s (4 steps) on 4 vCPUs (Intel Xeon).", "r²SCAN+rVV10 single point with band energies, 4 runs (3 atoms, 49 k-points, cell with vacuum): from 6 s (bands at 39 k-points) to 8 s (bands at 8 k-points) on 4 vCPUs, summing to 28 s.", "HSE06 single point with band energies, 3 runs: from 13 s (3 atoms, 98 k-points, bands at 4 k-points, cell with vacuum) to 16 s (6 atoms, 128 k-points, bands at 2 k-points) on 16 vCPUs (AMD EPYC), summing to 43 s.", "r²SCAN+rVV10+SOC single point with band energies (3 atoms, 36 k-points, bands at 10 k-points, cell with vacuum): 16 s on 4 vCPUs (Intel Xeon).", "Together these used 24 vCPU-minutes."]}}